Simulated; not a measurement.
{"formula": "CsYCdSe3", "space_group": "Cmcm", "property": "point defect", "of": {"defect": "Cd on Y's site"}, "method": {"name": "DD-RSH-CAM supercell at one k-point, with the atoms held where r²SCAN+rVV10 left them after a search in PBEsol, and corrected for its size", "program": "VASP 6.6.1, with our DFT code for the band gap and the permittivities, and pydefect 0.10.1 for the correction"}, "notes": ["Charges from +1 to −1 were calculated, in a supercell of 48 atoms whose images lie 10.2 Å apart. There, at one mean-value k-point, away from Γ, VASP relaxed ten defect structures with PBEsol, and then, with r²SCAN+rVV10, the best at each charge that the defect held. A relaxation stops, often at its first step in the second functional, once it is predicted to gain under 4 meV more in the first or 8 meV in the second, and that gain is counted. One that runs out of steps may have up to 50 meV left. The size correction (after Kumagai and Oba) uses a static permittivity of 7.0 to 13.3 by axis.", "VASP then ran DD-RSH-CAM on four of the defect's structures and on the perfect cell, with the atoms held. Those are the states that were stable in r²SCAN or might become so, and the hybrid hasn't tested any other charge. The valence-band top is the perfect cell's highest level, moved by r²SCAN's step from its k-point to the true top, and the gap of 3.8 eV is DD-RSH-CAM's by our DFT code. DD-RSH-CAM's share of exact exchange falls from 100% at short range to 20% at long range, which is the inverse of the crystal's electronic permittivity, and is half way between at 0.4 Å.", "This Cd has no valence electron left to give once the defect's charge is −1, so at +1 the further holes are on the host's atoms. Only the nearest neighbours are listed, so longer bonds may be left out.", "The remaining notes are on the crystal's structure and ground state.", "The gap in r²SCAN+rVV10 is typically 20 to 30% too narrow, by our tests."], "caution": "Some of these results are doubtful; see the notes after them.", "values": {"host_band_gap_eV": 3.78, "stable_charges": [1, -1], "further_charges_may_be_stable": true, "transition_levels": [{"charges": "+1/-1", "above_valence_band_eV": 1.0, "below_conduction_band_eV": 2.78}]}, "structure": {"cell": {"a": 4.247, "b": 15.82, "c": 11.094}, "sites": [["Cs", "4c", 0, 0.2571, 0.25], ["Y", "4a", 0, 0, 0], ["Cd", "4c", 0, 0.5431, 0.25], ["Se", "4c", 0, 0.9407, 0.25], ["Se", "8f", 0, 0.379, 0.5444]], "relaxed_in": "r²SCAN+rVV10", "starting_structure": "a measured one from the Crystallography Open Database"}, "ground_state": {"method": "r²SCAN+rVV10", "program": "our DFT code", "energy_above_hull_meV_per_atom": 0, "magnetic_order": "none"}, "notes_on_the_results": {"notes": ["As the Fermi level rises through the gap, the defect's charge goes from +1 to −1. (+1/−1) lies 1.00 eV above the valence-band top and 2.78 eV below the conduction-band bottom. It takes more than one electron at once, but there the charge 0 lies 0.08 eV higher, so near that a negative U isn't shown.", "Counting from the valence-band top, the study from r²SCAN+rVV10's energies, in HSE06's gap of 3.1 eV, has (+1/0) unsettled at 0.06 eV; (0/−1) at 0.81 eV. That puts (0/−1) 2.33 eV below HSE06's conduction-band bottom. That study's energy at a charge of 0 isn't plain r²SCAN's, whose self-interaction tends to spread a carrier. The trapped hole's energy is taken from its orbital, as calculated in the same structure without that carrier.", "At a charge of −1, it has 6 Se at 2.86 to 3.03 Å, where Y had 6 Se at 2.90 to 2.93 Å. At a charge of +1, it has 6 Se at 2.65 to 3.04 Å, where Y had 6 Se at 2.90 to 2.93 Å, and lies 0.7 Å off the site, and 2 Se atoms have moved 0.8 Å towards the defect's site, and two Se have formed a bond of 2.44 Å.", "With self-interaction taken out, the study in r²SCAN traps a hole 0.81 eV from the valence-band top, at a charge of 0. Methods can differ by half an eV or more on such a carrier, even on one structure."], "on_the_method": {"known_error": "This sort of defect wasn't checked systematically, but donors' levels deeper than 0.1 eV were 0.4 eV from measured ones on average, and anion vacancies' 0.2 eV."}}, "run_times": {"this_property": ["Our DFT code, r²SCAN DFPT permittivity and Born charges with their ground state (12 atoms, 40 k-points, further k-points of its own for the field's response): 32 s on 16 vCPUs (AMD EPYC).", "Our DFT code, RPA@r²SCAN dielectric matrix at one q-point with its ground state (12 atoms, 3 k-points, 1,555 empty bands, 150 eV screening cutoff): 29 s on 16 vCPUs (AMD EPYC).", "Our DFT code, DD-RSH-CAM single point (12 atoms, 24 k-points): 56 s on 16 vCPUs (AMD EPYC).", "Our DFT code, DD-RSH-CAM's screened stand-in single point with band energies (12 atoms, 24 k-points, bands at 1 k-point): 69 s on 16 vCPUs (AMD EPYC).", "Our DFT code, r²SCAN single point, 2 runs (12 atoms): 15 s (24 k-points) and 19 s (120 k-points) on 4 vCPUs (AMD EPYC).", "Our DFT code, r²SCAN single point with band energies (12 atoms, 24 k-points, bands at 49 k-points): 9 s on 16 vCPUs (Intel Xeon).", "Our DFT code, r²SCAN single point with band energies (12 atoms, 24 k-points, bands at 8 k-points): 12 s on 4 vCPUs (AMD EPYC).", "Our DFT code, HSE06 single point with band energies (12 atoms, 24 k-points, bands at 1 k-point): 77 s on 16 vCPUs (AMD EPYC).", "Our DFT code, r²SCAN single point with band energies (12 atoms, 81 k-points, bands at 4 k-points): 21 s on 4 vCPUs (Intel Xeon).", "Our DFT code, r²SCAN DFPT Γ-point phonons, permittivity and Born charges with their ground state (12 atoms, 40 k-points, further k-points of its own for the field's response): 59 s on 16 vCPUs (AMD EPYC).", "pydefect, finite-size charge corrections, 18 runs: 1 to 4 s each on 4 vCPUs, summing to 36 s.", "Its runs, timed or not, include those on the perfect crystal, and the semilocal search for the defect's structures."]}}